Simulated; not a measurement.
{"formula": "Cu2CdGeSe4", "space_group": "Pmn2_1", "property": "point defect", "of": {"defect": "N on Se's site", "site": ["Se", "2a", 0, 0.7048, 0.3575]}, "method": {"name": "HSE06 supercell at one k-point, with the atoms held where r²SCAN left them after a search in PBEsol, and corrected for its size", "program": "VASP 6.6.1, with our DFT code for the band gap and the permittivities, our DFT code for the step to the valence-band top, and pydefect 0.10.1 for the correction", "known_error": "Only two deep acceptors' levels were checked, which were 0.06 and 0.13 eV deeper than measured. Any check of this hybrid's levels against measurement, here or in the notes, used r²SCAN's step from the supercell's highest filled level to the valence-band top. None was repeated with the hybrid's own step, which is used here. That step is calculated in our DFT code, and is taken to be the same in VASP."}, "notes": ["Only the nearest neighbours are listed, so longer bonds may be left out.", "The remaining notes are on the crystal's structure and ground state.", "r²SCAN puts Cu's and Ag's filled d levels too high, so such a compound's gap is typically 0.6 to 1.1 eV too narrow, and can close."], "caution": "Some of these results are doubtful; see the notes after them.", "values": {"host_band_gap_eV": 0.94, "stable_charges": [0, -1], "transition_levels": [{"charges": "0/-1", "above_valence_band_eV": null, "below_conduction_band_eV": null}]}, "structure": {"cell": {"a": 8.102, "b": 6.891, "c": 6.62}, "sites": [["Cu", "4b", 0.2486, 0.1723, 0], ["Cd", "2a", 0, 0.3446, 0.4961], ["Ge", "2a", 0, 0.6745, 0.995], ["Se", "2a", 0, 0.3389, 0.8984], ["Se", "2a", 0, 0.7048, 0.3575], ["Se", "4b", 0.2336, 0.8463, 0.8627]], "relaxed_in": "r²SCAN", "starting_structure": "a calculated one from the Open Quantum Materials Database"}, "ground_state": {"method": "r²SCAN", "program": "our DFT code", "energy_above_hull_meV_per_atom": 6, "magnetic_order": "none"}, "notes_on_the_results": {"notes": ["Charges from +1 to −1 were calculated, in a supercell of 48 atoms whose images lie 9.6 Å apart. There, at one mean-value k-point, away from Γ, VASP relaxed ten defect structures with PBEsol, and then, with r²SCAN, the best at each charge that the defect held. A relaxation stops, often at its first step in the second functional, once it is predicted to gain under 4 meV more in the first or 8 meV in the second, and that gain is counted. One that runs out of steps may have up to 50 meV left. The size correction (after Kumagai and Oba) uses a static permittivity of 12.0 to 12.6 by axis, from our DFT code's perturbation theory with r²SCAN. That functional gives this crystal a direct gap of only 0.21 eV, so the permittivity is a rough one, from a coarse k-mesh that avoids the points of high symmetry. Of three sites it is on the one that is lowest at a charge of −1, by 0.07 and 0.11 eV in PBEsol. Its other charges were started only there, and on another site its levels may differ.", "VASP then ran HSE06 on two of the defect's structures and on the perfect cell, with the atoms held. Those are the states that were stable in r²SCAN or might become so, and the hybrid hasn't tested any other charge. The valence-band top is the perfect cell's highest level, moved by HSE06's own step from its k-point to the true top, and the gap of 0.9 eV is HSE06's by our DFT code. The step from the perfect cell's highest filled level to the valence-band top is 0.26 eV, by two HSE06 runs in our DFT code on r²SCAN's structures: the perfect supercell at its one k-point, and the crystal's own cell on a k-mesh. Having only one k-point shifts that level, usually downwards through the exact exchange, and counting the step from it cancels that error.", "A carrier that is widely spread in r²SCAN isn't shown to be localised in the hybrid. In so small a cell its exchange with itself and the size correction then make its level too deep, so that isn't settled. In our tests such acceptors came out 0.15 to 0.35 eV deeper than measured.", "As the Fermi level rises through the gap, the defect's charge goes from 0 to −1. (0/−1) isn't settled, and came out 0.15 eV above the valence-band top and 0.79 eV below the conduction-band bottom. No positive state was found to be stable in the gap.", "Counting from the valence-band top, the study from r²SCAN's energies, in the same gap, has (0/−1) shallow, about 0.05 eV from the valence-band top by a hydrogen-like model.", "At a charge of −1, it has 1 Ge at 1.83 Å, 2 Cu at 1.96 Å and 1 Cd at 2.24 Å, where Se had 2 Cu at 2.40 Å, 1 Ge at 2.41 Å and 1 Cd at 2.65 Å. At a charge of 0, with one unpaired electron and 62% of the atoms' spin on two Cu and one N, it has 1 Ge at 1.84 Å, 2 Cu at 1.95 Å and 1 Cd at 2.25 Å, where Se had 2 Cu at 2.40 Å, 1 Ge at 2.41 Å and 1 Cd at 2.65 Å.", "Another form of this crystal is 3 meV per atom lower, so this one may be unstable to a distortion that this supercell can't hold."]}, "run_times": {"this_property": ["Our DFT code, r²SCAN single point (16 atoms, 36 k-points): 26 s on 4 vCPUs (AMD EPYC).", "Our DFT code, HSE06 single point, 2 runs (16 atoms, 54 k-points): 4.3 to 4.7 min each on 16 vCPUs (AMD EPYC).", "Our DFT code, HSE06 single point with band energies (16 atoms, 54 k-points, bands at 4 k-points): 7.3 min on 16 vCPUs (AMD EPYC).", "Our DFT code, r²SCAN single point with band energies (16 atoms, 54 k-points, bands at 4 k-points): 33 s on 4 vCPUs (AMD EPYC).", "Our DFT code, r²SCAN DFPT permittivity and Born charges with their ground state (16 atoms, 36 k-points): 11 min on 16 vCPUs (AMD EPYC).", "Our DFT code, r²SCAN DFPT Γ-point phonons with their ground state (16 atoms, 36 k-points): 98 min on 16 vCPUs (AMD EPYC).", "pydefect, finite-size charge corrections, 10 runs: 1 to 3 s each on 4 vCPUs, summing to 22 s.", "Our DFT code, HSE06 single point of the perfect supercell for the step to the valence-band top (48 atoms, 1 k-point): 19 s on 16 vCPUs (Intel Xeon).", "Our DFT code, HSE06 single point with band edges for the step to the valence-band top (16 atoms, 48 k-points): 67 s on 16 vCPUs (Intel Xeon).", "Its runs, timed or not, include those on the perfect crystal, and the semilocal search for the defect's structures."]}}